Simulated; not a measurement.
{"formula": "NiCr2O4", "space_group": "Ima2", "property": "Raman spectrum", "method": {"name": "harmonic modes at Γ, from force constants by displacements in r²SCAN+U", "program": "The DFT code, with our own scripts for the modes and their symmetries", "known_error": "In our tests on 11 magnets with a gap, ten of them with a U, half of 62 measured Raman lines were met within 1.2%, and nine in ten within 3.8%."}, "notes": ["Only a few kinds of bond are examined in naming a mode's motion, so it may also stretch others.", "The magnetic order has less symmetry than the atoms, and the modes are averaged over its domains, so any splitting that it causes is left out.", "Scattering by magnons is left out.", "The remaining notes are on the crystal's structure and ground state.", "In our tests on oxides, the gap in r²SCAN with a U missed measured ones by 0.5 eV on average, and was about as often too wide as too narrow.", "r²SCAN+U can choose the wrong magnetic order, or give one to a crystal that really has none.", "With a U, an order of the d orbitals can distort a crystal far more than it really does."], "caution": "The crystal's structure or ground state is in some doubt; see the notes after the results.", "structure": {"cell": {"a": 6.063, "b": 8.172, "c": 5.83}, "sites": [["Ni", "4b", 0.25, 0.1336, 0], ["Cr", "4a", 0, 0, 0.4994], ["Cr", "4b", 0.25, 0.7484, 0.2444], ["O", "4b", 0.25, 0.5045, 0.224], ["O", "4b", 0.25, 0.5085, 0.7734], ["O", "8c", 0.0291, 0.7428, 0.9958]], "relaxed_in": "r²SCAN+U (U = 2.4 eV on Ni and 1 eV on Cr)", "starting_structure": "a measured one from the Crystallography Open Database"}, "values": {"lines_allowed_by_symmetry": 39, "strongest_line_cm-1": null, "strongest_line_percent_of_area": null, "strongest_line_efficiency_1e-9_per_cm_per_sr": null, "total_efficiency_1e-9_per_cm_per_sr": null, "lines": [{"frequency_cm-1": 185, "symmetry": "A1", "kinetic_energy_and_motion": "Ni 94%"}, {"frequency_cm-1": 192, "symmetry": "B2", "kinetic_energy_and_motion": "Ni 58%, Cr 29%"}, {"frequency_cm-1": 195, "symmetry": "A1", "kinetic_energy_and_motion": "Ni 49%, Cr 36%, O 16%"}, {"frequency_cm-1": 200, "symmetry": "B2", "kinetic_energy_and_motion": "Ni 92%"}, {"frequency_cm-1": 200, "symmetry": "A2", "kinetic_energy_and_motion": "Cr 50%, Ni 35%, O 15%"}, {"frequency_cm-1": 202, "symmetry": "B1", "kinetic_energy_and_motion": "Cr 45%, Ni 34%, O 21%"}, {"frequency_cm-1": 205, "symmetry": "A2", "kinetic_energy_and_motion": "Ni 58%, Cr 30%"}, {"frequency_cm-1": 207, "symmetry": "A1", "kinetic_energy_and_motion": "Cr 73%, O 20%"}, {"frequency_cm-1": 214, "symmetry": "B1", "kinetic_energy_and_motion": "Cr 66%, O 20%"}, {"frequency_cm-1": 309, "symmetry": "B2", "kinetic_energy_and_motion": "Cr 97%"}, {"frequency_cm-1": 311, "symmetry": "A2", "kinetic_energy_and_motion": "Cr 97%"}, {"frequency_cm-1": 368, "symmetry": "B1", "kinetic_energy_and_motion": "Cr 47%, O 30%, Ni 24%"}, {"frequency_cm-1": 369, "symmetry": "A1", "kinetic_energy_and_motion": "Cr 72%, Ni 16%"}, {"frequency_cm-1": 369, "symmetry": "B2", "kinetic_energy_and_motion": "Cr 73%, Ni 15%"}, {"frequency_cm-1": 425, "symmetry": "A2", "kinetic_energy_and_motion": "O 99%; stretches Cr–O"}, {"frequency_cm-1": 427, "symmetry": "B2", "kinetic_energy_and_motion": "O 100%; stretches Cr–O"}, {"frequency_cm-1": 429, "symmetry": "B1", "kinetic_energy_and_motion": "O 80%, Cr 20%; stretches Cr–O"}, {"frequency_cm-1": 435, "symmetry": "B1", "kinetic_energy_and_motion": "O 81%, Cr 18%; stretches Cr–O"}, {"frequency_cm-1": 449, "symmetry": "A2", "kinetic_energy_and_motion": "O 86%; stretches Cr–O"}, {"frequency_cm-1": 449, "symmetry": "B1", "kinetic_energy_and_motion": "O 97%; stretches Cr–O"}, {"frequency_cm-1": 451, "symmetry": "A1", "kinetic_energy_and_motion": "O 93%; stretches Cr–O"}, {"frequency_cm-1": 455, "symmetry": "A1", "kinetic_energy_and_motion": "O 86%; stretches Cr–O"}, {"frequency_cm-1": 461, "symmetry": "B2", "kinetic_energy_and_motion": "Cr 88%"}, {"frequency_cm-1": 469, "symmetry": "B1", "kinetic_energy_and_motion": "O 73%, Cr 26%; stretches Cr–O"}, {"frequency_cm-1": 482, "symmetry": "A2", "kinetic_energy_and_motion": "O 92%; stretches Cr–O"}, {"frequency_cm-1": 489, "symmetry": "B2", "kinetic_energy_and_motion": "O 68%, Cr 32%; stretches Cr–O"}, {"frequency_cm-1": 489, "symmetry": "A1", "kinetic_energy_and_motion": "O 73%, Cr 26%; stretches Cr–O"}, {"frequency_cm-1": 490, "symmetry": "B2", "kinetic_energy_and_motion": "O 90%; stretches Cr–O"}, {"frequency_cm-1": 509, "symmetry": "A1", "kinetic_energy_and_motion": "O 90%; stretches Cr–O"}, {"frequency_cm-1": 520, "symmetry": "B2", "kinetic_energy_and_motion": "O 94%"}, {"frequency_cm-1": 524, "symmetry": "A2", "kinetic_energy_and_motion": "O 94%"}, {"frequency_cm-1": 548, "symmetry": "A2", "kinetic_energy_and_motion": "O 98%; stretches Cr–O"}, {"frequency_cm-1": 590, "symmetry": "B1", "kinetic_energy_and_motion": "O 70%, Cr 29%; stretches Cr–O"}, {"frequency_cm-1": 603, "symmetry": "A1", "kinetic_energy_and_motion": "O 86%; stretches Cr–O and Ni–O"}, {"frequency_cm-1": 603, "symmetry": "B2", "kinetic_energy_and_motion": "O 98%"}, {"frequency_cm-1": 610, "symmetry": "B2", "kinetic_energy_and_motion": "O 80%, Cr 19%; stretches Cr–O and Ni–O"}, {"frequency_cm-1": 611, "symmetry": "A1", "kinetic_energy_and_motion": "O 92%; stretches Cr–O and Ni–O"}, {"frequency_cm-1": 651, "symmetry": "B2", "kinetic_energy_and_motion": "O 94%; stretches Cr–O and Ni–O"}, {"frequency_cm-1": 685, "symmetry": "A1", "kinetic_energy_and_motion": "O 100%; stretches Ni–O and Cr–O"}], "optical_modes_by_where_symmetry_allows_them": {"Raman": "8A2", "Raman and infrared": "11A1 + 8B1 + 12B2"}}, "ground_state": {"method": "r²SCAN+U", "program": "dft", "energy_above_hull_meV_per_atom": 22, "magnetic_order": "antiferromagnetic", "kind_of_order_is_decided_in_this_method": false}, "notes_on_the_results": {"notes": ["The lines' areas aren't calculated. The DFT code gives a magnet's only in a GGA, and in PBEsol without a U this one has no gap, or almost none.", "A separate calculation of its harmonic spectrum, by frozen waves, found no imaginary mode at its own wavevectors.", "The remaining notes are on the crystal's structure and ground state.", "The crystal's structure is within 0.1 Å of space group Imma.", "The crystal's relaxation began in space group I4_1/amd with 14 atoms in the primitive cell, and didn't keep that symmetry.", "The magnetic order is undecided, since the lowest states are too close to rank with confidence.", "In rougher runs, whose k-points may differ, another magnetic order lies only 0.6 meV per Ni or Cr atom above the one that is given, and has a gap in r²SCAN+U that is about 0.5 eV narrower."]}, "run_times": {"this_property": ["r²SCAN+U finite-difference Γ-point phonons with their ground state (28 atoms, 60 k-points, spin-polarised): 53 min on 16 vCPUs (Intel Xeon).", "PBEsol single point (28 atoms, 36 k-points, spin-polarised): 47 s on 4 vCPUs (Intel Xeon).", "Together these used 14 vCPU-hours."]}}